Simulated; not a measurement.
{"formula": "CrRh6Cu", "space_group": "P4/mmm", "property": "relaxed structure and formation energy", "method": {"name": "r²SCAN", "program": "dft", "known_error": "On magnetic metals in our tests, it missed measured formation enthalpies by 0.08 eV per atom and volumes by 2% on average. Its competing phases and elements may have used any of our builds. Put on one zero, their energies agreed within 0.13 meV per atom in nine of ten, but about one magnetic run in fifty ended in another state."}, "notes": ["A learned potential took the relaxation's first steps, and DFT finished it. No distortion of lower symmetry was looked for, except any that an order of spins or orbitals brings, so the crystal may be unstable against one.", "The hull is built from a list of measured and predicted phases of these elements, in the same method. Most of those were relaxed by a learned potential and then loosely by DFT, which in a few left the potential's cell as it was.", "In our tests the cohesive energies of 22 transition metals missed by 0.4 eV per atom on average, and a compound carries its elements' errors in proportion.", "The states at the Fermi level are averaged over about 0.1 eV.", "A label such as Rh1 counts that element's sites, in the structure's order.", "The formation energy is relative to antiferromagnetic bcc Cr, fcc Rh and fcc Cu.", "Our list of phases has no other structure of this formula, so none was compared.", "r²SCAN puts the magnetic metals Cr, Fe and Co too low in energy beside many of their compounds, so one that has been made can seem unstable, most of all where that element is among its competing phases. In our tests, the formation energies of CoSb, Co₂P, Zr₂Co, HfCo₂, FeGe, FeSi and Cr₃Si lay about 0.1 to 0.2 eV per atom above measured ones, but those of Pt's alloys with Cr or Fe (CrPt₃, FePt, FePt₃ and Fe₃Pt) lay about as far below.", "r²SCAN can give a metal moments that are too large, or that the real one lacks, and can choose the wrong order."], "caution": "Some of these results are doubtful; see the notes after them.", "structure": {"cell": {"a": 3.768, "c": 7.544}, "sites": [["Cr", "1a", 0, 0, 0], ["Rh", "1c", 0.5, 0.5, 0], ["Rh", "1d", 0.5, 0.5, 0.5], ["Rh", "4i", 0, 0.5, 0.2475], ["Cu", "1b", 0, 0, 0.5]], "relaxed_in": "r²SCAN", "before_relaxation": {"source": "a calculated one from the Alexandria database", "space_group": "P4/mmm", "cell": {"a": 3.797, "c": 7.633}, "sites": [["Cr", "1a", 0, 0, 0], ["Rh", "1c", 0.5, 0.5, 0], ["Rh", "1d", 0.5, 0.5, 0.5], ["Rh", "4i", 0, 0.5, 0.2439], ["Cu", "1b", 0, 0, 0.5]]}}, "values": {"formation_energy_eV_per_atom": -0.046, "energy_above_hull_meV_per_atom": 31, "cohesive_energy_eV_per_atom": 5.05, "band_gap_eV": 0.0, "states_at_fermi_level_per_eV_per_atom": 1.02, "unenhanced_sommerfeld_coefficient_mJ_per_K2_per_mol_of_atoms": 2.41, "density_g_per_cm3": 11.36, "volume_Å3_per_atom": 13.39, "magnetic_order": "antiferromagnetic", "kind_of_order_is_decided_in_this_method": false, "net_moment_μB_per_formula_unit": 0.0, "dimensions_of_bonding": 3, "is_polar": false, "nearest_neighbours_Å": {"Cr–Rh": 2.65, "Rh–Rh": 2.65, "Rh–Cu": 2.66}, "neighbours": {"Cr": "12 Rh (8 at 2.65 and 4 at 2.66 Å) [cuboctahedron]", "Rh1": "8 Rh at 2.65 Å and 4 Cr at 2.66 Å [cuboctahedron]", "Rh2": "4 Cu at 2.66 Å and 8 Rh at 2.68 Å [cuboctahedron]", "Rh3": "2 Cr at 2.65 Å, 8 Rh (2 at 2.65, 4 at 2.66 and 2 at 2.68 Å) and 2 Cu at 2.68 Å [cuboctahedron]", "Cu": "12 Rh (4 at 2.66 and 8 at 2.68 Å) [cuboctahedron]"}, "shortest_distances_of_other_pairs_Å": {"Cr–Cr": 3.77, "Cu–Cu": 3.77, "Cr–Cu": 3.77}, "lowest_mixture_of_other_formulas": [{"formula": "CrRh3", "space_group": "Pm-3m", "share_of_atoms": 0.5, "formation_energy_eV_per_atom": -0.155, "structure_is_from": "the Materials Project"}, {"formula": "Rh", "share_of_atoms": 0.375}, {"formula": "Cu", "share_of_atoms": 0.125}], "energy_above_that_mixture_meV_per_atom": 31}, "notes_on_the_results": {"notes": ["The magnetic order is undecided, since the lowest states are too close to rank with confidence."]}, "run_times": {"relaxation_and_ground_state": ["The learned potential PET-OMat, first guess at the structure, which DFT may not use (8 atoms): 9 s on 4 vCPUs (AMD EPYC).", "r²SCAN single point, 11 runs: from 9 s (8 atoms, 294 k-points, light settings) to 31 s (8 atoms, 800 k-points, spin-polarised) on 4 vCPUs (AMD EPYC), summing to 3.3 min.", "r²SCAN single point, 5 runs (spin-polarised): from 10 s (16 atoms, 150 k-points, light settings) to 32 s (32 atoms, 108 k-points, light settings) on 16 vCPUs (AMD EPYC), summing to 1.8 min.", "r²SCAN relaxation (8 atoms, 384 k-points, spin-polarised, 5 steps): 13 s on 16 vCPUs (AMD EPYC).", "r²SCAN single point with band energies (16 atoms, 400 k-points, bands at 123 k-points, spin-polarised): 36 s on 16 vCPUs (AMD EPYC).", "Together these used 55 vCPU-minutes."]}}